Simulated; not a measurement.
{"material": "amorphous SiO₂/largely crystalline HfO₂ with an oxide layer of 75% Zr and 25% La", "family": "dipole layers between amorphous silica and largely crystalline hafnia", "design": {"dopant": "La", "codopant": "Zr", "share": 75}, "added_cations_1e14_per_cm2": {"La": 1.81, "Zr": 5.44}, "method": "Learned potentials made this structure. NEP89 quenched the two films, and PET-MAD relaxed them, and then, with every mass set to 25 u, melted the middle of the stack at 5000 K, held it at 3200 K for 4.5 ps, cooled it to 1400 K in 9 ps and then to 100 K, and relaxed it. r²SCAN at 500 eV (PAW, Γ point, dipole correction) then relaxed it for up to 12 steps, towards 0.12 eV/Å. Atoms tagged 0 stayed where the potentials put them, and those tagged 2 moved as one body. The undoped stacks' and crystalline oxides' values were calculated beforehand in the DFT code, with the same PAW files. A threshold shift is the vacuum step of a blank, which is the same stack with a layer of HfO₂, less this stack's.", "check_against_measurements": "This method missed its check: for six elements, differences between mean shifts were 0.32 V off, where 0.25 was allowed and predicting no change gives 0.44. That supports a large change's direction, and not its size. The other quantities are unchecked. No measured shift was compared for Zr.", "limits": "There is no silicon channel, gate metal or fixed charge, and the layer was put at the interface by hand. The potentials have no explicit long-range electrostatics. PET-MAD's energies favour large dipoles more than r²SCAN's do, so it probably exaggerates differences between layers. The slab's free faces can set its gap. The melt's height is fixed by an assumed volume for each oxide, which the added thickness mostly repeats.", "note": "This is one small glass. Its step scatters from glass to glass by 0.6 to 1.2 V, depending on the layer, so only the mean of many is a prediction. A state's shares are as the DFT code divides it among the atoms, and another division would give other shares.", "zero_of_the_shifts": "The blank only adds HfO₂ to HfO₂, which should shift nothing, yet its vacuum step lies 0.26 ± 0.05 V from that of the stack with no layer, for an unknown cause. So the zero of these shifts is unsure by about that much, and those from the blank were mostly more negative than the measured ones. This layer's mean shift is negative from the blank and positive from the stack with no layer, so the calculation doesn't show which way it moves a threshold.", "threshold_shift_of_all_cells_V": {"mean": -0.254, "standard_error": 0.067, "cells": 128, "mean_from_the_stack_with_no_layer": 0.01}, "r2SCAN": {"vacuum_step_hafnia_less_silica_eV": -1.278, "slab_gap_eV": 3.996, "highest_filled_state_shares": {"Si": 0.01, "O": 0.95, "Hf": 0.02, "Zr": 0.02, "La": 0.0}, "lowest_empty_state_shares": {"Si": 0.0, "O": 0.44, "Hf": 0.3, "Zr": 0.11, "La": 0.15}, "threshold_shift_V": -0.634, "largest_force_left_eV_per_angstrom": 0.086, "dopants": {"La": {"effective_coordination_number": 7.03, "oxygen_bond_angstrom": 2.493, "share_of_its_oxygens_on_Si": 0.31, "share_of_its_oxygens_on_Hf": 0.54}, "Zr": {"effective_coordination_number": 5.11, "oxygen_bond_angstrom": 2.09, "share_of_its_oxygens_on_Si": 0.26, "share_of_its_oxygens_on_Hf": 0.63}}, "Si_O_Si_bridges": 44, "oxygens_on_one_Si": 8, "O_O_bonds": 0}, "structure_from_the_learned_potentials": {"cell_angstrom": [10.5, 10.5, 29.0], "elements": "Si Si O O O O Si Si O Si Si Si O O Si O O O O O Si Si Si O Si Si O O Si Si O Si O O O O O Si Si O O O O O O O O O O O Si O Si O O O Si O O O Si O O O O O O O O Si Si O O O O O O O O Hf Hf O Hf Hf O O Hf O O Hf Hf O O O Hf O O O O O O O Hf O O Hf Hf Hf Hf O O Hf Hf O O O Hf Hf O O O O O O Hf O O Hf Hf O O O O Hf O O Hf O O O Hf O Hf O O Zr Zr O O O O O O Zr La La O O O O O Zr O Zr O O Zr", "tags": "01010001011101111101010101100000111011110001101110110101101000011001101012222211222222211221121212121111111222211221222111212212121221111122111111111111111111111111111", "positions_angstrom": [[0.085, 1.847, 6.172], [0.944, 8.059, 9.22], [5.733, 1.923, 8.834], [1.159, 5.1, 11.791], [9.48, 2.924, 5.541], [9.494, 8.159, 6.112], [8.336, 3.964, 6.168], [0.44, 9.289, 12.177], [6.788, 7.422, 5.882], [2.946, 2.668, 11.165], [6.992, 1.728, 9.887], [3.285, 10.396, 12.442], [6.843, 3.628, 5.593], [3.302, 6.486, 11.426], [4.402, 7.653, 11.17], [3.464, 3.85, 12.175], [5.778, 7.204, 11.89], [3.14, 5.576, 13.917], [8.656, 5.58, 6.063], [3.784, 1.28, 16.019], [0.212, 9.227, 6.463], [0.229, 3.86, 11.225], [4.4, 2.756, 8.439], [5.178, 1.105, 18.584], [8.275, 7.118, 6.544], [8.634, 7.042, 9.674], [9.524, 10.098, 11.873], [4.267, 8.167, 5.1], [3.259, 9.254, 5.851], [3.869, 7.798, 8.219], [1.657, 8.867, 5.74], [5.261, 3.991, 5.854], [7.037, 0.384, 10.818], [8.079, 5.71, 10.476], [1.014, 8.721, 10.722], [4.216, 2.88, 5.229], [3.848, 9.059, 11.742], [4.946, 1.02, 14.873], [6.48, 7.835, 13.227], [3.516, 3.155, 9.724], [1.594, 2.156, 5.623], [10.28, 0.24, 5.976], [2.362, 7.375, 8.647], [4.715, 7.866, 9.593], [1.679, 10.256, 12.674], [8.092, 7.309, 8.164], [8.42, 1.517, 9.148], [1.312, 2.625, 11.272], [7.132, 3.152, 10.667], [3.715, 9.208, 7.421], [7.781, 4.412, 11.476], [8.188, 8.381, 10.487], [5.203, 6.975, 5.78], [7.667, 7.081, 14.008], [8.313, 3.641, 7.748], [7.115, 9.272, 12.758], [7.986, 9.682, 11.451], [0.012, 2.103, 7.773], [10.26, 6.941, 9.433], [4.516, 6.73, 7.219], [3.172, 1.799, 5.9], [5.078, 5.465, 5.154], [3.427, 1.845, 7.511], [9.318, 3.969, 12.097], [10.06, 3.702, 9.742], [3.462, 0.288, 5.343], [4.916, 3.97, 7.466], [3.547, 1.223, 11.53], [4.092, 0.049, 13.836], [9.313, 2.744, 8.642], [2.697, 5.309, 12.364], [0.502, 9.185, 8.081], [8.701, 2.605, 16.219], [4.277, 4.292, 22.087], [1.801, 2.536, 23.844], [4.61, 6.041, 23.898], [9.86, 2.534, 23.899], [1.801, 6.039, 23.845], [0.302, 2.665, 19.632], [9.507, 6.145, 18.404], [3.167, 9.538, 22.371], [7.05, 9.54, 23.843], [5.755, 7.787, 23.473], [0.503, 4.284, 23.474], [4.277, 0.789, 22.087], [1.75, 7.789, 21.886], [0.502, 7.785, 23.473], [0.412, 6.077, 19.925], [7.926, 0.427, 17.978], [0.506, 0.784, 23.474], [8.418, 9.537, 22.371], [6.511, 4.996, 15.528], [9.273, 6.444, 16.228], [9.53, 0.786, 22.086], [1.489, 0.691, 16.231], [7.0, 7.785, 21.886], [2.936, 6.014, 20.25], [1.801, 9.537, 23.844], [0.37, 9.621, 19.935], [7.051, 6.04, 23.846], [5.249, 7.889, 14.326], [2.889, 9.594, 20.247], [6.979, 4.334, 19.703], [8.467, 4.334, 18.303], [7.692, 2.485, 20.194], [1.533, 7.858, 19.757], [1.593, 4.358, 19.748], [3.166, 6.041, 22.372], [5.752, 0.787, 23.474], [4.609, 9.538, 23.898], [7.048, 2.537, 23.843], [4.205, 9.552, 18.556], [9.404, 9.474, 18.481], [9.86, 6.035, 23.896], [1.75, 4.288, 21.888], [4.446, 9.215, 16.573], [8.416, 2.535, 22.372], [8.417, 6.036, 22.371], [4.607, 2.541, 23.9], [8.194, 9.558, 20.198], [0.074, 0.704, 17.862], [0.201, 7.893, 18.088], [9.527, 4.283, 22.087], [1.74, 9.228, 15.76], [3.167, 2.54, 22.371], [7.0, 0.787, 21.887], [1.481, 2.663, 16.86], [5.752, 4.289, 23.475], [10.02, 2.908, 17.727], [6.997, 4.289, 21.888], [0.428, 4.727, 17.76], [1.75, 0.79, 21.886], [9.528, 7.786, 22.084], [6.786, 7.749, 19.85], [2.971, 7.792, 18.383], [2.853, 2.549, 20.067], [6.831, 0.692, 19.696], [8.218, 6.05, 20.204], [4.278, 7.79, 22.085], [9.86, 9.535, 23.898], [1.48, 0.862, 19.75], [5.708, 5.976, 20.032], [4.25, 6.033, 18.589], [5.661, 9.523, 20.015], [5.502, 7.734, 18.315], [5.049, 4.355, 14.43], [0.053, 7.977, 15.461], [2.655, 0.56, 18.136], [6.431, 0.455, 15.322], [4.312, 6.368, 16.508], [8.116, 7.753, 18.311], [5.318, 2.429, 14.14], [2.871, 4.496, 18.172], [1.902, 4.701, 15.985], [6.761, 7.337, 16.224], [8.706, 4.682, 14.605], [9.064, 9.215, 16.311], [0.176, 8.249, 13.418], [5.366, 3.95, 18.491], [0.483, 4.272, 14.798], [3.808, 3.781, 15.918], [3.88, 2.588, 17.779], [6.932, 4.624, 12.816], [3.469, 7.888, 15.557], [1.623, 6.732, 15.835], [10.332, 0.753, 15.17], [8.376, 0.651, 15.914]]}, "structure_after_r2SCAN": {"cell_angstrom": [10.5, 10.5, 29.0], "elements": "Si Si O O O O Si Si O Si Si Si O O Si O O O O O Si Si Si O Si Si O O Si Si O Si O O O O O Si Si O O O O O O O O O O O Si O Si O O O Si O O O Si O O O O O O O O Si Si O O O O O O O O Hf Hf O Hf Hf O O Hf O O Hf Hf O O O Hf O O O O O O O Hf O O Hf Hf Hf Hf O O Hf Hf O O O Hf Hf O O O O O O Hf O O Hf Hf O O O O Hf O O Hf O O O Hf O Hf O O Zr Zr O O O O O O Zr La La O O O O O Zr O Zr O O Zr", "tags": "01010001011101111101010101100000111011110001101110110101101000011001101012222211222222211221121212121111111222211221222111212212121221111122111111111111111111111111111", "positions_angstrom": [[0.085, 1.847, 6.172], [0.96, 8.075, 9.209], [5.733, 1.923, 8.834], [1.158, 5.222, 11.646], [9.48, 2.924, 5.541], [9.494, 8.159, 6.112], [8.336, 3.964, 6.168], [0.472, 9.419, 12.08], [6.788, 7.422, 5.882], [2.932, 2.77, 11.106], [6.998, 1.762, 9.86], [3.312, 10.497, 12.306], [6.843, 3.628, 5.593], [3.352, 6.566, 11.305], [4.44, 7.744, 11.085], [3.443, 3.962, 12.106], [5.844, 7.318, 11.748], [3.126, 5.745, 13.782], [8.656, 5.58, 6.063], [3.78, 1.488, 15.782], [0.212, 9.227, 6.463], [0.223, 3.948, 11.174], [4.4, 2.756, 8.439], [5.191, 1.353, 18.314], [8.275, 7.118, 6.544], [8.66, 7.098, 9.658], [9.571, 10.245, 11.762], [4.267, 8.167, 5.1], [3.259, 9.254, 5.851], [3.869, 7.798, 8.219], [1.657, 8.867, 5.74], [5.261, 3.991, 5.854], [7.028, 0.434, 10.794], [8.07, 5.777, 10.424], [1.052, 8.797, 10.668], [4.216, 2.88, 5.229], [3.856, 9.144, 11.63], [4.963, 1.205, 14.669], [6.529, 7.943, 13.081], [3.499, 3.256, 9.67], [1.594, 2.156, 5.623], [10.28, 0.24, 5.976], [2.362, 7.375, 8.647], [4.775, 7.944, 9.525], [1.715, 10.376, 12.576], [8.092, 7.309, 8.164], [8.429, 1.514, 9.138], [1.304, 2.717, 11.266], [7.156, 3.207, 10.593], [3.715, 9.208, 7.421], [7.769, 4.481, 11.392], [8.249, 8.456, 10.451], [5.203, 6.975, 5.78], [7.709, 7.154, 13.824], [8.313, 3.641, 7.748], [7.198, 9.383, 12.708], [8.044, 9.776, 11.382], [0.012, 2.103, 7.773], [10.28, 6.962, 9.44], [4.516, 6.73, 7.219], [3.172, 1.799, 5.9], [5.078, 5.465, 5.154], [3.427, 1.845, 7.511], [9.304, 4.067, 12.031], [10.059, 3.738, 9.702], [3.462, 0.288, 5.343], [4.916, 3.97, 7.466], [3.555, 1.32, 11.395], [4.144, 0.171, 13.672], [9.313, 2.744, 8.642], [2.684, 5.43, 12.244], [0.502, 9.185, 8.081], [8.748, 2.823, 15.954], [4.255, 4.55, 21.8], [1.778, 2.794, 23.557], [4.587, 6.299, 23.611], [9.837, 2.792, 23.612], [1.778, 6.297, 23.558], [0.304, 2.907, 19.385], [9.514, 6.374, 18.16], [3.144, 9.796, 22.084], [7.027, 9.798, 23.556], [5.732, 8.045, 23.186], [0.481, 4.542, 23.187], [4.255, 1.047, 21.8], [1.727, 8.047, 21.599], [0.48, 8.043, 23.186], [0.418, 6.337, 19.662], [7.964, 0.706, 17.713], [0.483, 1.042, 23.187], [8.395, 9.795, 22.084], [6.517, 5.155, 15.383], [9.279, 6.651, 16.031], [9.507, 1.044, 21.799], [1.524, 0.925, 15.959], [6.977, 8.043, 21.599], [2.929, 6.278, 19.971], [1.778, 9.795, 23.557], [0.366, 9.863, 19.665], [7.029, 6.298, 23.559], [5.284, 8.026, 14.144], [2.884, 9.838, 19.966], [6.98, 4.577, 19.428], [8.473, 4.57, 18.038], [7.703, 2.736, 19.922], [1.543, 8.112, 19.463], [1.584, 4.612, 19.467], [3.144, 6.299, 22.085], [5.73, 1.045, 23.187], [4.586, 9.796, 23.611], [7.025, 2.795, 23.556], [4.221, 9.817, 18.294], [9.405, 9.728, 18.216], [9.838, 6.293, 23.609], [1.727, 4.546, 21.601], [4.491, 9.452, 16.323], [8.394, 2.793, 22.085], [8.394, 6.294, 22.084], [4.584, 2.799, 23.612], [8.19, 9.82, 19.92], [0.097, 0.944, 17.603], [0.208, 8.14, 17.802], [9.505, 4.541, 21.8], [1.763, 9.449, 15.574], [3.144, 2.798, 22.084], [6.977, 1.045, 21.6], [1.489, 2.894, 16.624], [5.729, 4.547, 23.188], [10.03, 3.13, 17.483], [6.974, 4.547, 21.601], [0.431, 4.95, 17.526], [1.727, 1.048, 21.599], [9.505, 8.044, 21.797], [6.791, 8.01, 19.576], [2.977, 8.044, 18.09], [2.854, 2.797, 19.778], [6.844, 0.951, 19.412], [8.218, 6.297, 19.929], [4.256, 8.047, 21.798], [9.837, 9.793, 23.611], [1.47, 1.105, 19.47], [5.721, 6.226, 19.763], [4.257, 6.268, 18.342], [5.671, 9.787, 19.744], [5.49, 7.986, 18.079], [5.087, 4.531, 14.238], [0.084, 8.172, 15.33], [2.665, 0.795, 17.881], [6.452, 0.668, 15.112], [4.353, 6.576, 16.281], [8.132, 8.001, 18.06], [5.313, 2.601, 13.91], [2.874, 4.75, 17.916], [1.94, 4.906, 15.732], [6.768, 7.515, 16.024], [8.715, 4.869, 14.449], [9.07, 9.453, 16.07], [0.189, 8.372, 13.295], [5.36, 4.18, 18.261], [0.52, 4.493, 14.551], [3.836, 3.978, 15.715], [3.872, 2.82, 17.549], [6.878, 4.717, 12.695], [3.477, 8.108, 15.379], [1.659, 6.94, 15.671], [10.374, 0.962, 14.906], [8.411, 0.871, 15.633]]}, "run_times": ["melt and quench of 2 cells with the learned potential PET-MAD, 64 runs (167 atoms): 2,457 to 5,868 s each on 4 vCPUs (AMD EPYC, Intel Xeon).", "r²SCAN relaxation, 128 runs (167 atoms): 83 to 925 s each on 16 vCPUs (AMD EPYC, Intel Xeon).", "HSE06 single point, 4 runs (167 atoms): 431 to 597 s each on 16 vCPUs (AMD EPYC)."]}